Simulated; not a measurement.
{"formula": "Rb2ZnCl4", "space_group": "Pnma", "property": "electric field gradients and quadrupole couplings", "method": {"name": "r²SCAN+rVV10", "program": "dft", "known_error": "In our tests on 74 crystals, 83 quadrupole couplings of various elements lay typically 10% from the measured ones, and within 25% four times in five, though small ones can be far off."}, "notes": ["The gradients are for atoms at rest. Vzz is the tensor's principal value of largest size. A coupling is the size of eQVzz/h, for the isotope's tabulated quadrupole moment Q (Stone, IAEA, INDC(NDS)-0833, 2021). A site's number counts its element's sites in the structure's order.", "The remaining notes are on the crystal's structure and ground state.", "The gap of a halide in r²SCAN+rVV10 is typically 25 to 35% too narrow, by our tests."], "caution": "Some of these results are doubtful; see the notes after them.", "values": {"sites": {"Rb1": {"Vzz_1e21_V_per_m2": -2.63, "asymmetry": 0.98, "isotope": "87Rb", "quadrupole_coupling_size_MHz": 8.49, "highest_NQR_line_MHz": 4.88}, "Rb2": {"Vzz_1e21_V_per_m2": 1.64, "asymmetry": 0.57, "isotope": "87Rb", "quadrupole_coupling_size_MHz": 5.28, "highest_NQR_line_MHz": 2.78}, "Zn": {"Vzz_1e21_V_per_m2": 0.92, "asymmetry": 0.79, "isotope": "67Zn", "quadrupole_coupling_size_MHz": 2.71, "highest_NQR_line_MHz": 0.742}, "Cl1": {"Vzz_1e21_V_per_m2": 10.6, "asymmetry": 0.02, "Vzz_axis": "along a (towards a neighbouring Zn)", "isotope": "35Cl", "quadrupole_coupling_size_MHz": 21.0, "highest_NQR_line_MHz": 10.5}, "Cl2": {"Vzz_1e21_V_per_m2": 9.47, "asymmetry": 0.1, "Vzz_axis": "towards a neighbouring Zn", "isotope": "35Cl", "quadrupole_coupling_size_MHz": 18.7, "highest_NQR_line_MHz": 9.37}, "Cl3": {"Vzz_1e21_V_per_m2": 9.25, "asymmetry": 0.09, "Vzz_axis": "towards a neighbouring Zn", "isotope": "35Cl", "quadrupole_coupling_size_MHz": 18.3, "highest_NQR_line_MHz": 9.14}}}, "structure": {"cell": {"a": 9.227, "b": 7.094, "c": 12.514}, "sites": [["Rb", "4c", 0.0199, 0.25, 0.1743], ["Rb", "4c", 0.3728, 0.25, 0.9134], ["Zn", "4c", 0.2737, 0.25, 0.5766], ["Cl", "4c", 0.0163, 0.25, 0.9088], ["Cl", "4c", 0.1851, 0.25, 0.4077], ["Cl", "8d", 0.1758, 0.5061, 0.6543]], "relaxed_in": "r²SCAN+rVV10", "starting_structure": "a calculated one from the Materials Project"}, "ground_state": {"method": "r²SCAN+rVV10", "program": "dft", "energy_above_hull_meV_per_atom": 0, "magnetic_order": "none"}, "notes_on_the_results": {"notes": ["By Löwdin's projections, Cl1's p orbital along the axis of Vzz holds 1.81 electrons, and the two across it 1.96 each on average; Cl2's p orbital along the axis of Vzz holds 1.83 electrons, and the two across it 1.95 each on average; Cl3's p orbital along the axis of Vzz holds 1.82 electrons, and the two across it 1.95 each on average. These counts move charge from anions to cations, so they compare only between sites with like neighbours, and to about 0.03 electron. In our tests an imbalance of under 0.2 electron followed the gradient poorly.", "Where the asymmetry is near 1, Vzz's sign and axis say little.", "The remaining notes are on the crystal's structure and ground state.", "The crystal's relaxation began in space group Pna2_1 with 28 atoms in the primitive cell, and ended within 0.03 Å of the higher symmetry of space group Pnma."]}, "run_times": {"this_property": ["r²SCAN+rVV10 single point with electric field gradients (28 atoms, 48 k-points): 30 s on 16 vCPUs (AMD EPYC).", "r²SCAN+rVV10 single point (28 atoms, 48 k-points): 37 s on 16 vCPUs (AMD EPYC).", "Together these used 18 vCPU-minutes."]}}